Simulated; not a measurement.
{"formula": "NbB", "space_group": "Pnma", "property": "Bader charges", "method": {"name": "r²SCAN, with Bader's analysis of the density", "program": "our DFT code", "known_error": "In our tests on over 100 crystals, our DFT code's and VASP's mean charges of an element differed by 0.01 e in the median, and by about 0.3 e at most, in perchlorates, where our DFT code's match a calculation with all the electrons."}, "notes": ["A Bader charge is not an oxidation state: in a salt it's usually smaller, and in an alloy it also counts how the atoms share the space.", "Our own script averages the atoms' charges, and gives any maximum of the density on a bond between two like atoms of a non-metal or metalloid to those atoms.", "Electrons between the atoms, as in an electride, count as an atom's unless the density has a maximum there."], "values": {"mean_charges_e": {"Nb": 1.11, "B": -1.11}, "mean_basin_volumes_Å3": {"Nb": 13.0, "B": 9.9}}, "structure": {"cell": {"a": 6.145, "b": 3.175, "c": 4.69}, "sites": [["Nb", "4c", 0.1747, 0.25, 0.1234], ["B", "4c", 0.0317, 0.25, 0.6004]], "relaxed_in": "r²SCAN", "starting_structure": "a calculated one from the Alexandria database"}, "ground_state": {"method": "r²SCAN", "program": "our DFT code", "energy_above_hull_meV_per_atom": 5, "magnetic_order": "none"}, "notes_on_the_results": {"notes": ["The remaining notes are on the crystal's structure and ground state.", "The crystal lies 5 meV per atom above another structure of this formula, a measured one (COD 1511254) in space group Cmcm."]}, "run_times": {"this_property": ["Our DFT code, r²SCAN single point with Bader charges (8 atoms, 936 k-points): 22 s on 4 vCPUs (AMD EPYC)."]}}